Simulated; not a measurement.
{"title": "Rh dissolved in Ru₂Al₃", "series": ["Guests in Ru₂Al₃, on the Al site", "Guests in Ru₂Al₃, on the Ru site", "Rh in intermetallic compounds, on a host atom's site"], "method": "Plane-wave PAW DFT in our DFT code, in a neutral periodic cell of the ideal crystal, of fixed size, at 0 K, with no zero-point energy or spin–orbit coupling. The learned potential PET-MAD-S 1.6 proposed starting structures, and gives none of the values. r²SCAN relaxed them with quicker settings: a 2×2×2 k-mesh, a smearing of 0.2 eV, coarser grids, larger cores for a host's late metals, and plane waves that fade out around 390 eV. r²SCAN's energies are single points at those structures, on a 5×5×5 mesh (interpolated from a coarser one) with that cutoff at 450 eV and a search for lower electronic and magnetic states, and are extrapolated from a smearing of 0.1 eV to none. PBEsol, RPBE and optB86b-vdW gave single points on the coarse mesh, with spin only where r²SCAN has moments and with those structures stretched to each one's own lattice, and take r²SCAN's correction for the mesh.", "definitions": "A solution energy is that of putting one guest atom in the crystal, and is positive where that costs energy. The guest comes from face-centred cubic Rh. A removed host atom goes to a reservoir at either of two limits. Each is where the host meets that pure element (hexagonal close-packed Ru; face-centred cubic Al) or, if that comes first, where the other element's vacancies cost nothing. Each method has its own limits, which are named as in r²SCAN. These are outer bounds, which ignore antisites, the host's other compounds and any that the guest would form. A relaxation volume is by how much the defect would swell the crystal at a fixed shape (which the bulk modulus also assumes), from the cell's pressure. The strain energy is roughly what that swelling would take off the solution energy, and hasn't been taken off. A route's highest saddle includes the making of any vacancy, and so is its activation energy in equilibrium, along its easiest direction. Routes and sites that aren't listed aren't compared, and may be lower.", "known_errors": "These solution energies haven't been checked against measurements. In compounds, activation energies were on average 51% off the measured ones, and 9 of 10 were too high. That misses our mark for the values. In tests, a final mesh 1.6 times as dense moved 9 solution energies by 0.03 eV on average (0.9% of their size, and 0.06 eV at most). Cells of twice the size moved 15 solution energies by 0.05 eV on average (1.4% of their size, and 0.19 eV at most). VASP in our DFT code's place moved 9 solution energies by 0.01 eV on average (0.3% of their size, and 0.03 eV at most).", "doubts": ["Some of these results are doubtful; see the notes after them."], "host": {"name": "Ru₂Al₃", "structure": "Os₂Al₃ type", "space_group": "I4/mmm (139)", "r²SCAN lattice constants, Å": [3.077, 3.077, 14.287], "r²SCAN bulk modulus, GPa": 194, "supercell": "125 sites, at least 13.01 Å from their images", "formation energy, eV per atom": {"r²SCAN": -0.77, "PBEsol": -0.67, "RPBE": -0.67, "optB86b-vdW": -0.67}, "r²SCAN mean Bader charges, e": {"Ru": -2.96, "Al": 1.98}, "r²SCAN chemical potentials, in eV from the pure elements'": {"Ru-rich": {"Ru": 0.0, "Al": -1.28}, "Al-rich": {"Ru": -1.91, "Al": 0.0}}}, "sites": {"on the Ru site": {"solution energy, eV": {"against pure Ru": {"r²SCAN": -0.8, "PBEsol": -0.83, "RPBE": -0.76, "optB86b-vdW": -0.78}, "Ru-rich": {"r²SCAN": -0.8, "PBEsol": -0.83, "RPBE": -0.76, "optB86b-vdW": -0.78}, "Al-rich": {"r²SCAN": -2.72, "PBEsol": -2.51, "RPBE": -2.45, "optB86b-vdW": -2.46}}, "agreement": "r²SCAN, PBEsol, RPBE and optB86b-vdW put its value against pure Ru from -0.83 to -0.76 eV, a spread of 9% of r²SCAN's value.", "in r²SCAN": {"guest's nearest atoms' distances, Å": {"Al": [2.53, 2.53, 2.53, 2.53, 2.67, 2.68, 2.68, 2.68, 2.89], "Ru": [3.01, 3.05, 3.06, 3.06, 3.06]}, "guest's Bader charge, e": -2.58, "guest's Bader volume, Å³": 24.1, "guest's moment, μB": 0.0, "relaxation volume, Å³": 0.0, "those distances in the perfect crystal, Å": {"Al": [2.51, 2.51, 2.51, 2.51, 2.65, 2.65, 2.65, 2.65, 2.86], "Ru": [3.02, 3.08, 3.08, 3.08, 3.08]}, "guest's distance from the site, Å": 0.01, "largest move of a host atom, Å": 0.03, "strain energy of the fixed cell, eV": 0.0, "atoms around the guest (x y z from it, Å)": "Al 1.55 1.55 1.26; Al 1.55 -1.55 1.27; Al -1.55 1.55 1.27; Al -1.55 -1.55 1.27; Al 1.55 1.55 -1.53; Al 1.55 -1.55 -1.53; Al -1.55 1.55 -1.53; Al -1.55 -1.55 -1.53; Al 0.00 0.00 2.89; Ru 0.00 0.00 -3.01; Ru 0.00 3.05 0.00; Ru 3.06 0.00 0.00; Ru -3.06 0.00 0.00; Ru 0.00 -3.06 0.00"}}, "on the Al site": {"solution energy, eV": {"against pure Al": {"r²SCAN": 1.93, "PBEsol": 1.75, "RPBE": 1.66, "optB86b-vdW": 1.72}, "Ru-rich": {"r²SCAN": 0.65, "PBEsol": 0.63, "RPBE": 0.54, "optB86b-vdW": 0.6}, "Al-rich": {"r²SCAN": 1.93, "PBEsol": 1.75, "RPBE": 1.66, "optB86b-vdW": 1.72}}, "agreement": "r²SCAN, PBEsol, RPBE and optB86b-vdW put its value against pure Al from 1.66 to 1.93 eV, a spread of 14% of r²SCAN's value.", "in r²SCAN": {"guest's nearest atoms' distances, Å": {"Al": [2.54, 2.54, 2.55, 2.55, 3.01, 3.01, 3.02, 3.03, 3.04], "Ru": [2.66, 2.66, 2.67, 2.67, 2.89]}, "guest's Bader charge, e": -1.62, "guest's Bader volume, Å³": 19.9, "guest's moment, μB": 0.0, "relaxation volume, Å³": 0.5, "those distances in the perfect crystal, Å": {"Ru": [2.51, 2.51, 2.51, 2.51, 2.86], "Al": [2.7, 2.7, 2.7, 2.7, 2.77, 3.08, 3.08, 3.08, 3.08]}, "guest's distance from the site, Å": 0.2, "largest move of a host atom, Å": 0.23, "strain energy of the fixed cell, eV": 0.0, "atoms around the guest (x y z from it, Å)": "Al 1.48 1.47 -1.46; Al -1.48 1.47 -1.46; Al 1.47 -1.48 -1.46; Al -1.47 -1.48 -1.46; Ru 1.54 1.53 1.55; Ru -1.54 1.53 1.55; Ru 1.53 -1.55 1.54; Ru -1.54 -1.55 1.54; Ru 0.00 -0.01 -2.89; Al 0.00 -0.01 3.01; Al 0.00 3.01 0.22; Al 3.02 -0.01 0.22; Al -3.02 -0.01 0.22; Al 0.00 -3.03 0.22", "each Wyckoff site's energy over the lowest, with the quicker settings, eV": [["2a", 0.17], ["4e", 0.0]]}}}, "compared": {"Ru-rich": {"lowest of these sites": {"r²SCAN": "Ru site", "PBEsol": "Ru site", "RPBE": "Ru site", "optB86b-vdW": "Ru site"}, "each route's highest saddle over the guest on its lowest site, eV": {"by Ru vacancies": {"r²SCAN": 5.8, "PBEsol": 5.57, "RPBE": 5.25, "optB86b-vdW": 5.41}, "by Al vacancies": {"r²SCAN": 4.21, "PBEsol": 4.17, "RPBE": 3.71, "optB86b-vdW": 3.91}}, "lowest of these routes": {"r²SCAN": "by Al vacancies", "PBEsol": "by Al vacancies", "RPBE": "by Al vacancies", "optB86b-vdW": "by Al vacancies"}}, "Al-rich": {"lowest of these sites": {"r²SCAN": "Ru site", "PBEsol": "Ru site", "RPBE": "Ru site", "optB86b-vdW": "Ru site"}, "each route's highest saddle over the guest on its lowest site, eV": {"by Ru vacancies": {"r²SCAN": 3.89, "PBEsol": 3.89, "RPBE": 3.57, "optB86b-vdW": 3.74}, "by Al vacancies": {"r²SCAN": 8.67, "PBEsol": 8.09, "RPBE": 7.64, "optB86b-vdW": 7.81}}, "lowest of these routes": {"r²SCAN": "by Ru vacancies", "PBEsol": "by Ru vacancies", "RPBE": "by Ru vacancies", "optB86b-vdW": "by Ru vacancies"}}}, "notes_on_the_results": {"doubts": ["The route by Ru vacancies has doubts, which its own record lists.", "The route by Al vacancies has doubts, which its own record lists."]}, "run_times": ["r²SCAN relaxation of the perfect supercell, in our DFT code (125 atoms): 48 s on 16 vCPUs (AMD EPYC).", "r²SCAN single points at the full cutoff, on the fine mesh with a search for lower electronic states, and on the coarse mesh, in our DFT code, 3 runs (125 atoms): 29 to 43 s each on one H100.", "single points in PBEsol, RPBE, optB86b-vdW, in our DFT code, 3 runs (125 atoms): 11 to 16 s each on one H100.", "relaxations of a reference crystal or molecule in each functional, in our DFT code, 8 runs (1 to 5 atoms): 5 to 53 s each on 8 vCPUs (AMD EPYC).", "a search for single sites' forms with the learned potential PET-MAD-S 1.6, which only proposes structures, 2 runs (125 atoms): 121 to 249 s each on 4 vCPUs (AMD EPYC).", "r²SCAN relaxations of one site, in our DFT code, 2 runs (125 atoms): 128 to 328 s each on 8 vCPUs (AMD EPYC 9755)."]}